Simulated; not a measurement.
{"formula": "Bi2FeGaO6", "space_group": "P2_1/c", "property": "refractive index and optical absorption", "method": {"name": "r²SCAN+U by independent particles, moved to HSE06's gap, without excitons, local fields, phonons or spin–orbit coupling", "program": "dft", "known_error": "We have no test on magnets, and in our tests on 54 other crystals with direct gaps over 1.2 eV, it missed the refractive index measured below the gap by 3% on average."}, "notes": ["In a magnet one shift for all transitions is crude, and those within an ion's own shell, which colour many such crystals, are missing. If p, d or f levels of Bi form a band edge, spin–orbit coupling mixes them, which can brighten a weak or forbidden transition, though not one that parity forbids.", "Spin–orbit coupling, which is left out, narrows the band gap by an estimated 0.12 eV, and may move the onsets by as much.", "The onsets share the error of HSE06's gap. In our tests on 44 magnetic insulators of 3d metals, HSE06 missed the measured gap, mostly an edge of absorption, by 0.7 eV on average, and was usually too wide.", "The remaining notes are on the crystal's structure and ground state.", "In our tests on oxides, the gap in r²SCAN with a U missed measured ones by 0.5 eV on average, and was about as often too wide as too narrow.", "With spin–orbit coupling a gap in r²SCAN+U is usually too narrow, so it needn't be nearer the real one than the gap without.", "r²SCAN+U can choose the wrong magnetic order, or give one to a crystal that really has none."], "caution": "The crystal's structure or ground state is in some doubt; see the notes after the results.", "structure": {"cell": {"a": 5.424, "b": 5.626, "c": 9.482, "beta": 124.83}, "sites": [["Bi", "4e", 0.2418, 0.0481, 0.7495], ["Fe", "2a", 0, 0, 0], ["Ga", "2d", 0.5, 0, 0.5], ["O", "4e", 0.1551, 0.1979, 0.4562], ["O", "4e", 0.2612, 0.7032, 0.4554], ["O", "4e", 0.3451, 0.0259, 0.2526]], "relaxed_in": "r²SCAN+U (U = 2.5 eV on Fe)", "starting_structure": "a calculated one from the Alexandria database"}, "values": {"refractive_index_at_long_wavelengths": 2.48, "electronic_permittivity": 6.16, "refractive_index_at_589_nm": 2.61, "refractive_index_at_589_nm_by_polarisation": {"nearly perpendicular to the ac plane": 2.59, "nearly perpendicular to the ab plane": 2.61, "at 6° from a": 2.63}, "birefringence_at_long_wavelengths": 0.037, "birefringence_at_589_nm": 0.043, "abbe_number": 14, "onset_of_direct_absorption_at_1_per_μm_eV": 3.09, "onset_above_band_gap_eV": 0.16, "onset_of_direct_absorption_at_10_per_μm_eV": 3.35, "direct_absorption_at_589_nm_per_μm": 0, "efficiency_of_an_ideal_solar_cell_0.5_μm_thick_by_direct_absorption_percent": 3.5}, "ground_state": {"method": "r²SCAN+U", "program": "dft", "energy_above_hull_meV_per_atom": 57, "magnetic_order": "antiferromagnetic"}, "notes_on_the_results": {"notes": ["Every transition is moved up by 0.81 eV, which makes the least direct gap 3.03 eV, as in HSE06. The band gap in HSE06 is 2.93 eV, and without phonons nothing is absorbed between the two.", "The transition across r²SCAN+U's least direct gap is weak: its Kane energy 2|p|²/m is 0.02 eV, as a mean over polarisations. That is summed over the 2 transitions within about 0.03 eV of the lowest. The first transition at that point whose mean Kane energy is 1 eV or more lies 2.11 eV higher.", "The polarisations' onsets lie close together: their spread, from where one reaches 1 per μm to where all do, is 0.05 eV.", "Up to 10 eV, the mean ε₂, smoothed by 0.1 eV, has peaks of 2.1 at 3.5 eV, 8.7 at 5.6 eV and 9.7 at 6.6 eV.", "Sunlight (AM1.5G) offers 2.3 mA/cm² above the band gap of 2.93 eV, of which a film 500 nm thick on a mirror, with no reflection at its front, absorbs 1.5 by direct transitions. With only the radiative loss of a perfect absorber with that gap, a film's efficiency would be 3.5%.", "The remaining notes are on the crystal's structure and ground state.", "Another structure of this formula, one from the Materials Project in space group P1, lies 35 meV per atom below the crystal.", "The ground state's band edges weren't searched for again with spin–orbit coupling, so its gap with that may be too wide."]}, "run_times": {"this_property": ["HSE06 single point with band energies (40 atoms, 16 k-points, bands at 3 k-points, spin-polarised): 70 s on 32 vCPUs (AMD EPYC).", "r²SCAN+U single point with independent-particle optics (40 atoms, 96 k-points, 318 bands, k·p interpolation between the k-points, spin-polarised): 4.1 min on 16 vCPUs (AMD EPYC).", "r²SCAN+U single point with independent-particle optics (40 atoms, 96 k-points, 1 k-point for the optics, 75 empty bands, spin-polarised): 1.9 min on 16 vCPUs (AMD EPYC).", "Together these used 2.2 vCPU-hours."]}}